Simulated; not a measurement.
{"material": "amorphous SiO₂/largely crystalline HfO₂ with an oxide layer of 50% Gd and 50% Ge", "family": "dipole layers between amorphous silica and largely crystalline hafnia", "design": {"dopant": "Ge", "codopant": "Gd", "share": 50}, "added_cations_1e14_per_cm2": {"Gd": 3.63, "Ge": 3.63}, "method": "Learned potentials made this structure. NEP89 quenched the two films, and PET-MAD relaxed them, and then, with every mass set to 25 u, melted the middle of the stack at 5000 K, held it at 3200 K for 4.5 ps, cooled it to 1400 K in 9 ps and then to 100 K, and relaxed it. r²SCAN in VASP at 420 eV (PAW, Γ point, dipole correction) then relaxed it for up to 12 steps, towards 0.12 eV/Å. Atoms tagged 0 stayed where the potentials put them, and those tagged 2 moved as one body. A threshold shift is the vacuum step of a blank, which is the same stack with a layer of HfO₂, less this stack's. The learned potential is poor for open 4f shells, so it melted Y in place of Gd, and only the DFT relaxation tells the two apart. There Gd is trivalent, with its 4f electrons held in the core, so their levels are left out of the gap. Our DFT code has no PAW file of Eu, Gd or Yb with 4f in the core, so VASP calculated these cells. The undoped ones are our DFT code's.", "check_against_measurements": "This method missed its check: for six elements, differences between mean shifts were 0.32 V off, where 0.25 was allowed and predicting no change gives 0.44. That supports a large change's direction, and not its size. The other quantities are unchecked. Measured with Gd alone, in other stacks: about −0.35 V from a cap of unknown dose, though +0.11 V without the gate's silicon overlayer (Caraveo-Frescas et al., Applied Physics Letters, 2012). No measured shift was compared for Ge.", "limits": "There is no silicon channel, gate metal or fixed charge, and the layer was put at the interface by hand. The potentials have no explicit long-range electrostatics. PET-MAD's energies favour large dipoles more than r²SCAN's do, so it probably exaggerates differences between layers. The slab's free faces can set its gap. The melt's height is fixed by an assumed volume for each oxide, which the added thickness mostly repeats.", "note": "This is one small glass. Its step scatters from glass to glass by 0.6 to 1.2 V, depending on the layer, so only the mean of many is a prediction. A state's shares are of its weight inside VASP's PAW spheres, and another division would give other shares.", "zero_of_the_shifts": "The blank only adds HfO₂ to HfO₂, which should shift nothing, yet its vacuum step lies 0.26 ± 0.05 V from that of the stack with no layer, for an unknown cause. So the zero of these shifts is unsure by about that much, and those from the blank were mostly more negative than the measured ones.", "threshold_shift_of_all_cells_V": {"mean": -0.28, "standard_error": 0.069, "cells": 125, "mean_from_the_stack_with_no_layer": -0.024}, "r2SCAN": {"vacuum_step_hafnia_less_silica_eV": -0.841, "slab_gap_eV": 4.31, "highest_filled_state_shares": {"O": 0.95, "Si": 0.0, "Hf": 0.01, "Gd": 0.03, "Ge": 0.0}, "lowest_empty_state_shares": {"O": 0.18, "Si": 0.0, "Hf": 0.74, "Gd": 0.04, "Ge": 0.05}, "threshold_shift_V": -0.836, "largest_force_left_eV_per_angstrom": 0.111, "dopants": {"Gd": {"effective_coordination_number": 4.96, "oxygen_bond_angstrom": 2.288, "share_of_its_oxygens_on_Si": 0.31, "share_of_its_oxygens_on_Hf": 0.62}, "Ge": {"effective_coordination_number": 4.18, "oxygen_bond_angstrom": 1.776, "share_of_its_oxygens_on_Si": 0.19, "share_of_its_oxygens_on_Hf": 0.62}}, "Si_O_Si_bridges": 43, "oxygens_on_one_Si": 10, "O_O_bonds": 0}, "structure_from_the_learned_potentials": {"cell_angstrom": [10.5, 10.5, 29.0], "elements": "O O O O Si O O Si Si Si O O Si O O O O Si Si O O O O O Si Si O Si O O O O O Si Si Si O Si Si Si Si O O O O O O Si O O O O O O O O O O Si Si Si O O Si O O Si O O O Si O O O Hf O O Hf O O O Hf O O Hf O Hf Hf O O O O Hf Hf Hf O O O Hf Hf O O O O O O O Hf Hf Hf Hf O O Hf Hf O O O O Hf O O Hf Hf O Hf O Hf O O O Hf O O O O O O Hf O O O O O O O O Gd O O O O Ge Gd Ge Gd O O O Gd O O O Ge Ge O", "tags": "0100101111100111011011101001101010000000011100100110101000010000011011102121121212222122211211122112222222111111122211111211211212121212222212111111111111111111111111", "positions_angstrom": [[6.782, 2.084, 7.362], [8.621, 8.827, 10.502], [2.41, 1.189, 8.159], [6.141, 0.869, 5.122], [2.443, 4.178, 11.115], [6.708, 7.78, 6.39], [7.12, 6.723, 10.289], [1.231, 1.686, 12.154], [10.183, 4.903, 9.616], [5.593, 7.181, 10.621], [2.853, 2.543, 15.632], [4.824, 8.987, 5.243], [7.979, 6.825, 6.808], [10.45, 6.144, 14.357], [4.738, 6.225, 9.618], [1.065, 4.46, 10.299], [10.348, 5.186, 8.044], [2.435, 0.38, 9.618], [8.488, 7.4, 9.762], [9.706, 1.882, 7.764], [1.397, 1.009, 10.676], [5.156, 6.981, 12.166], [9.734, 6.374, 10.259], [5.014, 4.557, 7.559], [5.289, 10.358, 10.678], [10.426, 5.354, 6.428], [1.465, 5.712, 5.976], [9.104, 2.389, 10.985], [2.116, 9.342, 9.202], [2.702, 5.34, 8.254], [9.124, 3.754, 10.081], [10.083, 3.88, 5.872], [10.242, 2.374, 12.142], [9.359, 0.531, 8.599], [7.016, 2.098, 5.749], [4.957, 0.007, 5.85], [5.346, 5.989, 5.3], [6.513, 0.741, 8.219], [1.21, 9.049, 7.882], [5.143, 7.518, 5.91], [9.977, 2.309, 6.218], [8.342, 10.349, 12.759], [0.2, 9.056, 12.039], [0.868, 7.302, 17.968], [9.336, 6.486, 5.933], [7.905, 10.429, 8.237], [3.776, 0.325, 10.486], [2.366, 6.455, 7.127], [0.948, 1.643, 5.883], [5.455, 8.787, 10.292], [6.086, 0.916, 9.736], [7.331, 5.355, 6.998], [2.28, 2.941, 12.133], [8.602, 1.874, 5.409], [3.685, 3.883, 10.07], [1.222, 7.476, 7.672], [6.362, 3.542, 5.349], [3.753, 7.246, 6.773], [2.174, 0.802, 6.563], [7.171, 0.984, 12.664], [5.979, 4.816, 6.279], [10.334, 9.829, 8.158], [5.356, 10.391, 7.448], [4.13, 4.898, 8.875], [1.809, 9.721, 6.535], [2.547, 5.552, 11.994], [4.198, 2.06, 16.306], [3.577, 0.885, 5.742], [9.324, 1.053, 10.108], [5.039, 0.668, 16.184], [9.095, 9.034, 12.089], [8.545, 7.534, 8.128], [7.705, 5.63, 22.051], [1.014, 2.289, 17.993], [2.454, 6.75, 22.348], [4.799, 4.192, 13.161], [5.718, 9.147, 18.49], [9.456, 1.498, 22.349], [0.293, 10.058, 18.992], [7.703, 8.157, 21.859], [4.059, 1.837, 18.015], [4.204, 4.166, 23.448], [4.195, 2.909, 21.865], [5.954, 8.122, 23.811], [2.453, 1.501, 22.349], [3.802, 4.411, 17.911], [5.956, 6.748, 22.343], [4.203, 9.415, 23.446], [2.456, 5.316, 23.878], [5.875, 4.178, 19.823], [6.748, 7.709, 15.464], [0.701, 8.156, 21.862], [9.501, 6.035, 18.166], [0.92, 7.266, 15.66], [6.024, 0.576, 17.926], [5.957, 5.314, 23.872], [0.702, 2.907, 21.867], [5.728, 6.772, 20.212], [3.934, 6.085, 13.428], [5.955, 1.499, 22.348], [9.455, 2.871, 23.82], [2.451, 8.123, 23.817], [5.954, 0.063, 23.874], [2.455, 0.065, 23.876], [4.203, 0.384, 22.056], [7.703, 2.906, 21.864], [2.401, 1.692, 20.16], [2.26, 5.703, 18.55], [7.596, 2.858, 19.754], [0.78, 3.063, 19.816], [7.457, 8.366, 17.073], [2.326, 7.234, 14.077], [9.223, 7.28, 16.496], [0.704, 9.412, 23.447], [7.705, 9.411, 23.445], [9.455, 0.061, 23.876], [0.456, 4.759, 18.81], [2.476, 7.015, 20.162], [6.335, 5.502, 17.445], [1.896, 0.478, 18.337], [9.866, 6.977, 20.087], [7.705, 0.382, 22.058], [4.313, 8.154, 19.577], [4.15, 3.092, 19.686], [9.453, 8.12, 23.814], [0.798, 8.33, 19.762], [8.235, 4.75, 19.314], [7.706, 4.165, 23.444], [9.392, 4.383, 16.656], [9.453, 5.314, 23.874], [8.761, 7.617, 12.832], [0.705, 4.163, 23.451], [1.914, 0.102, 16.412], [5.953, 2.874, 23.816], [7.288, 2.245, 17.886], [0.705, 0.38, 22.056], [0.706, 5.629, 22.058], [2.453, 2.873, 23.821], [9.456, 6.748, 22.345], [4.196, 8.159, 21.862], [9.454, 2.131, 20.166], [4.203, 5.632, 22.057], [7.777, 7.123, 18.648], [2.829, 9.448, 19.321], [3.939, 6.961, 17.936], [1.47, 0.789, 13.47], [6.781, 1.808, 14.043], [0.68, 7.048, 12.487], [7.664, 2.21, 11.7], [5.911, 1.578, 20.058], [7.622, 10.315, 17.019], [4.547, 5.88, 15.29], [6.709, 5.721, 19.188], [0.992, 3.512, 16.177], [5.933, 3.465, 14.21], [8.223, 6.409, 14.588], [7.434, 4.305, 14.525], [2.544, 4.253, 20.037], [5.832, 0.218, 12.157], [8.254, 2.65, 15.969], [10.211, 1.681, 15.413], [5.37, 3.184, 15.882], [1.806, 5.548, 16.492], [4.691, 5.606, 16.947], [0.796, 0.283, 15.047], [0.296, 9.106, 15.021]]}, "structure_after_r2SCAN": {"cell_angstrom": [10.5, 10.5, 29.0], "elements": "O O O O Si O O Si Si Si O O Si O O O O Si Si O O O O O Si Si O Si O O O O O Si Si Si O Si Si Si Si O O O O O O Si O O O O O O O O O O Si Si Si O O Si O O Si O O O Si O O O Hf O O Hf O O O Hf O O Hf O Hf Hf O O O O Hf Hf Hf O O O Hf Hf O O O O O O O Hf Hf Hf Hf O O Hf Hf O O O O Hf O O Hf Hf O Hf O Hf O O O Hf O O O O O O Hf O O O O O O O O Gd O O O O Ge Gd Ge Gd O O O Gd O O O Ge Ge O", "tags": "0100101111100111011011101001101010000000011100100110101000010000011011102121121212222122211211122112222222111111122211111211211212121212222212111111111111111111111111", "positions_angstrom": [[6.782, 2.084, 7.362], [8.612, 8.784, 10.546], [2.41, 1.189, 8.159], [6.141, 0.869, 5.122], [2.532, 4.243, 11.127], [6.708, 7.78, 6.39], [7.132, 6.676, 10.187], [1.342, 1.733, 12.118], [10.243, 4.929, 9.628], [5.641, 7.217, 10.52], [3.278, 2.693, 15.523], [4.824, 8.987, 5.243], [7.979, 6.825, 6.808], [10.89, 6.258, 14.346], [4.715, 6.255, 9.59], [1.141, 4.602, 10.352], [10.348, 5.186, 8.044], [2.472, 0.386, 9.612], [8.513, 7.386, 9.755], [9.706, 1.882, 7.764], [1.469, 1.131, 10.614], [5.294, 7.09, 12.084], [9.757, 6.385, 10.242], [5.014, 4.557, 7.559], [5.327, 10.361, 10.667], [10.426, 5.354, 6.428], [1.465, 5.712, 5.976], [9.191, 2.365, 10.982], [2.12, 9.35, 9.199], [2.702, 5.34, 8.254], [9.242, 3.734, 10.094], [10.083, 3.88, 5.872], [10.314, 2.338, 12.161], [9.359, 0.531, 8.599], [7.016, 2.098, 5.749], [4.957, 0.007, 5.85], [5.346, 5.989, 5.3], [6.513, 0.741, 8.219], [1.21, 9.049, 7.882], [5.143, 7.518, 5.91], [9.977, 2.309, 6.218], [8.436, 10.322, 12.747], [0.306, 9.154, 11.906], [1.472, 7.496, 17.826], [9.336, 6.486, 5.933], [7.905, 10.429, 8.237], [3.795, 0.28, 10.508], [2.366, 6.455, 7.127], [0.948, 1.643, 5.883], [5.519, 8.818, 10.18], [6.073, 0.953, 9.723], [7.331, 5.355, 6.998], [2.325, 3.032, 12.154], [8.602, 1.874, 5.409], [3.717, 3.862, 10.049], [1.222, 7.476, 7.672], [6.362, 3.542, 5.349], [3.753, 7.246, 6.773], [2.174, 0.802, 6.563], [7.267, 0.947, 12.623], [5.979, 4.816, 6.279], [10.334, 9.829, 8.158], [5.356, 10.391, 7.448], [4.13, 4.898, 8.875], [1.809, 9.721, 6.535], [2.777, 5.594, 11.984], [4.637, 2.238, 16.187], [3.577, 0.885, 5.742], [9.398, 1.025, 10.108], [5.453, 0.826, 16.093], [9.214, 9.024, 12.082], [8.545, 7.534, 8.128], [8.288, 5.86, 21.853], [1.537, 2.437, 17.854], [3.036, 6.979, 22.149], [5.063, 4.256, 13.059], [6.325, 9.392, 18.39], [10.038, 1.727, 22.151], [0.871, 10.25, 18.82], [8.286, 8.386, 21.661], [4.563, 2.049, 17.902], [4.786, 4.395, 23.249], [4.778, 3.138, 21.666], [6.537, 8.351, 23.612], [3.036, 1.73, 22.151], [4.384, 4.629, 17.774], [6.538, 6.977, 22.144], [4.786, 9.644, 23.247], [3.039, 5.545, 23.679], [6.446, 4.382, 19.677], [7.293, 7.911, 15.527], [1.283, 8.385, 21.663], [10.052, 6.265, 18.095], [1.4, 7.434, 15.567], [6.512, 0.808, 17.787], [6.54, 5.543, 23.673], [1.285, 3.136, 21.668], [6.275, 6.975, 20.028], [4.209, 6.146, 13.369], [6.538, 1.728, 22.149], [10.037, 3.1, 23.621], [3.034, 8.352, 23.619], [6.537, 0.292, 23.676], [3.038, 0.294, 23.677], [4.786, 0.613, 21.857], [8.286, 3.136, 21.665], [2.959, 1.92, 19.993], [2.845, 5.909, 18.371], [8.164, 3.067, 19.576], [1.348, 3.274, 19.63], [8.112, 8.677, 16.992], [2.698, 7.402, 13.944], [9.81, 7.502, 16.469], [1.286, 9.641, 23.248], [8.287, 9.64, 23.246], [10.038, 0.29, 23.678], [1.031, 4.91, 18.495], [3.07, 7.218, 19.984], [6.911, 5.602, 17.262], [2.476, 0.675, 18.188], [10.455, 7.188, 19.906], [8.288, 0.611, 21.859], [4.9, 8.362, 19.4], [4.709, 3.335, 19.53], [10.036, 8.349, 23.615], [1.423, 8.548, 19.588], [8.811, 4.949, 19.164], [8.288, 4.394, 23.246], [9.757, 4.599, 16.413], [10.036, 5.543, 23.675], [9.041, 7.615, 12.891], [1.288, 4.392, 23.252], [2.443, 0.22, 16.287], [6.536, 3.103, 23.617], [7.752, 2.481, 17.743], [1.288, 0.609, 21.858], [1.289, 5.858, 21.859], [3.036, 3.102, 23.623], [10.039, 6.977, 22.146], [4.778, 8.388, 21.663], [10.024, 2.358, 19.983], [4.786, 5.862, 21.858], [8.296, 7.319, 18.494], [3.396, 9.648, 19.17], [4.534, 7.17, 17.771], [1.763, 0.8, 13.347], [6.972, 1.827, 13.974], [0.942, 7.167, 12.416], [7.729, 2.172, 11.633], [6.468, 1.807, 19.902], [8.11, 10.647, 16.804], [5.141, 6.094, 15.103], [7.258, 5.904, 19.005], [1.408, 3.755, 16.08], [6.275, 3.547, 14.042], [8.649, 6.361, 14.737], [7.83, 4.312, 14.259], [3.082, 4.473, 19.852], [5.913, 0.189, 12.136], [8.672, 2.701, 15.77], [10.684, 1.805, 15.347], [5.789, 3.367, 15.758], [2.417, 5.758, 16.312], [5.268, 5.811, 16.768], [1.249, 0.404, 14.996], [0.718, 9.243, 14.96]]}, "run_times": ["melt and quench of 2 cells with the learned potential PET-MAD, 64 runs (166 atoms): 2,104 to 4,694 s each on 4 vCPUs (AMD EPYC, Intel Xeon).", "r²SCAN relaxation in VASP, 128 runs (166 atoms): 551 to 18,823 s each on 16 vCPUs (AMD EPYC, Intel Xeon).", "HSE06 single point in VASP, 4 runs (166 atoms): 1,430 to 2,333 s each on 16 vCPUs (AMD EPYC, Intel Xeon)."]}